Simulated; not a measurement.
{"formula": "Tl2Ag2ThS4", "space_group": "C2/m", "property": "effective masses", "method": {"name": "r²SCAN+rVV10 without spin–orbit coupling or phonons, as the bare bands' conductivity masses, averaged over each edge's carriers at 300 K", "program": "The DFT code and BoltzTraP2 26.3.1", "known_error": "We have no test on the bands of thorium, whose masses depend strongly on the functional."}, "notes": ["A carrier's mass is the harmonic mean over directions.", "The distance to the next band is the least at one k-point, among the states within 0.1 eV of the edge.", "In reality an actinide's 5f bands are much changed by spin–orbit coupling and by correlation, which are left out, so the figures for any edge that is made of them are only a rough guide.", "Coordinates of k are in the reciprocal axes of the conventional cell.", "The remaining notes are on the crystal's structure and ground state.", "r²SCAN+rVV10 puts Cu's and Ag's filled d levels too high, so such a compound's gap is typically 0.6 to 1.1 eV too narrow, and can close."], "structure": {"cell": {"a": 15.065, "b": 4.175, "c": 7.605, "beta": 111.48}, "sites": [["Tl", "4i", 0.1392, 0, 0.5709], ["Ag", "4i", 0.3183, 0, 0.0163], ["Th", "2a", 0, 0, 0], ["S", "4i", 0.1982, 0, 0.201], ["S", "4i", 0.4907, 0, 0.2396]], "relaxed_in": "r²SCAN+rVV10", "starting_structure": "a calculated one from the Alexandria database"}, "values": {"electron_mass_mₑ": 0.35, "electron_masses_by_direction_mₑ": {"at 21° from c": 0.22, "along b": 0.37, "at 13° from [101]": 0.68}, "electron_density_of_states_mass_mₑ": 0.38, "effective_density_of_conduction_states_at_300_K_per_cm3": 5.8e+18, "conduction_bottom_at": "zone-boundary point k = (0, 0, 0.5)", "distance_to_the_next_conduction_band_eV": 1.11, "hole_mass_mₑ": 1.8, "hole_masses_by_direction_mₑ": {"along b": 0.79, "at 16° from a": 3.4, "at 16° from the normal to the ab plane": 6.6}, "hole_density_of_states_mass_mₑ": 2.3, "effective_density_of_valence_states_at_300_K_per_cm3": 8.5e+19, "valence_top_at": "Γ", "distance_to_the_next_valence_band_eV": 0.07}, "ground_state": {"method": "r²SCAN+rVV10", "program": "dft", "energy_above_hull_meV_per_atom": 3, "magnetic_order": "none"}, "run_times": {"this_property": ["r²SCAN+rVV10 single point with band energies, 5 runs (9 atoms, 48 k-points): from 6 s (bands at 279 k-points) to 10 s (bands at 320 k-points) on 16 vCPUs (AMD EPYC), summing to 44 s.", "BoltzTraP2, band interpolation and Boltzmann transport (9 atoms, 4 bands, 585 irreducible k-points): 7 s on 4 vCPUs (Intel Xeon).", "Together these used 12 vCPU-minutes."]}}